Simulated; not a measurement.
{"formula": "NaPuW2O8", "space_group": "I-4", "property": "refractive index and optical absorption", "method": {"name": "r²SCAN by independent particles, moved to HSE06's gap, without excitons, local fields, phonons or spin–orbit coupling", "program": "dft", "known_error": "In our test on PbTe, whose gap spin–orbit coupling nearly closes, this method falsely made it a solar cell of 28% efficiency."}, "notes": ["Spin–orbit coupling, which is left out, splits a partly filled f shell, and may change the gap and this spectrum markedly.", "The onsets share the error of HSE06's gap. We have no test on such magnets, and in our tests on four magnetic dioxides of actinides HSE06 missed the measured gap by 0.3 eV on average.", "Coordinates of k are in the reciprocal axes of the conventional cell.", "The remaining notes are on the crystal's structure and ground state.", "A partly filled 5f shell has several states in r²SCAN, and a calculation can end in one that is up to 0.1 eV per atom above the lowest, with another gap and another ranking of the magnetic orders.", "r²SCAN puts the filled 5f levels of plutonium too high and the empty ones too low, so the real gap may be much wider than r²SCAN's, as it was by 1.5 to 2 eV in our tests of three dioxides.", "The ground state's two gaps alone don't show whether spin–orbit coupling has inverted the bands.", "With spin–orbit coupling a gap in r²SCAN is usually too narrow, unless the bands are inverted, so it needn't be nearer the real one than the gap without.", "r²SCAN can choose the wrong magnetic order, or give one to a crystal that really has none."], "caution": "Some of these results are doubtful; see the notes after them.", "structure": {"cell": {"a": 5.297, "c": 11.384}, "sites": [["Na", "2a", 0, 0, 0], ["Pu", "2c", 0, 0.5, 0.25], ["W", "2b", 0, 0, 0.5], ["W", "2d", 0, 0.5, 0.75], ["O", "8g", 0.1477, 0.2369, 0.4115], ["O", "8g", 0.1571, 0.7384, 0.8342]], "relaxed_in": "r²SCAN", "starting_structure": "a calculated one from the Open Quantum Materials Database"}, "values": {"refractive_index_at_long_wavelengths": 1.99, "electronic_permittivity": 3.97, "refractive_index_at_589_nm": 2.04, "refractive_index_at_589_nm_by_polarisation": {"across c": 2.05, "along c": 2.01}, "birefringence_at_long_wavelengths": 0.044, "birefringence_at_589_nm": 0.048, "abbe_number": 29, "onset_of_direct_absorption_at_1_per_μm_eV": 3.15, "onset_above_band_gap_eV": 0.1, "onset_of_direct_absorption_at_10_per_μm_eV": 4.37, "direct_absorption_at_589_nm_per_μm": 0, "efficiency_of_an_ideal_solar_cell_0.5_μm_thick_by_direct_absorption_percent": 2.5}, "ground_state": {"method": "r²SCAN", "program": "dft", "energy_above_hull_meV_per_atom": 0, "magnetic_order": "ferromagnetic", "kind_of_order_is_decided_in_this_method": false}, "notes_on_the_results": {"notes": ["Spin–orbit coupling takes much of r²SCAN's gap, so this spectrum, which lacks it, may be far from the real one.", "Every transition is moved up by 2.27 eV, which makes the least direct gap 3.13 eV, as in HSE06. The band gap in HSE06 is 3.05 eV, and without phonons nothing is absorbed between the two.", "The transition across r²SCAN's least direct gap, at a point near k = (0.05, 0.38, 0), is forbidden or nearly so: its Kane energy 2|p|²/m is under 0.01 eV. No transition at that point up to 3.0 eV higher has a mean Kane energy of 1 eV.", "Some polarisation reaches 1 per μm at 3.13 eV, and at 3.26 eV all of them do, a spread of 0.13 eV.", "Up to 10 eV, the mean ε₂, smoothed by 0.1 eV, has peaks of 0.33 at 3.6 eV, 1.5 at 4.5 eV, 0.52 at 5.8 eV and 6.3 at 7.8 eV.", "Sunlight (AM1.5G) offers 1.6 mA/cm² above the band gap of 3.05 eV, of which a film 500 nm thick on a mirror, with no reflection at its front, absorbs 1.0 by direct transitions. With only the radiative loss of a perfect absorber with that gap, a film's efficiency would be 2.5%. That is as uncertain as the absorption near the edge.", "The shift exceeds the gap that it corrects, so the strength of the absorption near the edge is uncertain. Where that absorption is strong, the index is uncertain too, even at long wavelengths. In a magnet one shift for all transitions is crude, and those within an ion's own shell, which colour many such crystals, are missing. Its magnetic order, with its orbitals, has less symmetry than the given structure, and so adds to any difference between polarisations. Domains, or warmth, would average that part out. With Pu, spin–orbit coupling could lower the edge by anything from almost nothing to about 1.2 eV, and no value from this spectrum is corrected for that. If p, d or f levels of Pu and W form a band edge, spin–orbit coupling mixes them, which can brighten a weak or forbidden transition, though not one that parity forbids, and can shrink the spread between polarisations. r²SCAN misplaces the f levels of Pu, so the transitions from or to them are unreliable.", "The order of its spins splits polarisations that the given structure makes alike, so the spread of the onsets is unsure, and the birefringence may owe something to that order.", "The remaining notes are on the crystal's structure and ground state.", "The ground state's moments on plutonium are the spins alone, without the orbital moments that spin–orbit coupling brings. The real moments on plutonium, and their order, may be quite different, or they may vanish.", "The magnetic order is undecided, since the lowest states are too close to rank with confidence.", "A distortion to a lower symmetry strains the crystal by up to 0.3% and shifts atoms by up to 0.02 Å, which is averaged out in the structure that is given."]}, "run_times": {"this_property": ["HSE06 single point with band energies, 2 runs (12 atoms, 45 k-points, bands at 9 k-points, spin-polarised): 2.6 to 3.3 min each on 16 vCPUs (AMD EPYC).", "PBEsol+U single point, 2 runs (12 atoms, 16 k-points, spin-polarised): 7 to 16 s each on 4 vCPUs (Intel Xeon).", "PBEsol+U search for the lowest filling of the orbitals (12 atoms, 16 k-points, spin-polarised, light settings): 32 s on 4 vCPUs (Intel Xeon).", "r²SCAN single point with independent-particle optics, 2 runs (12 atoms, 245 k-points, spin-polarised): 2.1 min (1 k-point for the optics, 38 empty bands) and 7.1 min (58 empty bands, k·p interpolation between the k-points) on 16 vCPUs (Intel Xeon).", "Together these used 4.1 vCPU-hours."]}}